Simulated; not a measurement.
{"formula": "C13H23ClO", "space_group": "P2_1", "property": "Bader charges", "method": {"name": "r²SCAN+rVV10, with Bader's analysis of the density", "program": "our DFT code", "known_error": "In our tests on over 100 crystals, our DFT code's and VASP's mean charges of an element differed by 0.01 e in the median, and by about 0.3 e at most, in perchlorates, where our DFT code's match a calculation with all the electrons."}, "notes": ["Sites are numbered by element in the order of the structure's list, and are given only where an element's atoms differ by 0.05 e or more.", "A Bader charge is not an oxidation state: in a salt it's usually smaller, and in an alloy it also counts how the atoms share the space.", "Our own script averages the atoms' charges, and gives any maximum of the density on a bond between two like atoms of a non-metal or metalloid to those atoms.", "The remaining notes are on the crystal's structure and ground state.", "In a crystal of molecules, the gap in r²SCAN+rVV10 was typically 35 to 45% narrower than by G₀W₀ in our tests."], "structure": {"cell": {"a": 6.402, "b": 7.895, "c": 11.916, "beta": 95.03}, "sites": [["C", "2a", 0.0305, -0.0004, 0.1793], ["C", "2a", 0.0354, 0.8836, 0.2819], ["C", "2a", 0.0492, 0.9887, 0.3898], ["C", "2a", 0.155, 0.2674, 0.7256], ["C", "2a", 0.1934, 0.2359, 0.0794], ["C", "2a", 0.2153, 0.1237, 0.1844], ["C", "2a", 0.2163, 0.2308, 0.2925], ["C", "2a", 0.2319, 0.1133, 0.3949], ["C", "2a", 0.3245, 0.5, 0.3945], ["C", "2a", 0.3425, 0.3846, 0.0807], ["C", "2a", 0.3518, 0.4818, 0.1905], ["C", "2a", 0.3768, 0.3785, 0.3006], ["C", "2a", 0.3968, 0.8184, 0.6716], ["H", "2a", 0.0333, 0.9233, 0.1024], ["H", "2a", 0.0356, 0.2914, 0.0736], ["H", "2a", 0.0982, 0.5584, 0.6061], ["H", "2a", 0.0644, 0.9042, 0.4631], ["H", "2a", 0.0605, 0.291, 0.2875], ["H", "2a", 0.1171, 0.571, 0.8281], ["H", "2a", 0.1526, 0.1847, 0.6519], ["H", "2a", 0.1609, 0.1864, 0.8004], ["H", "2a", 0.1781, 0.8068, 0.2832], ["H", "2a", 0.1612, 0.5418, 0.3831], ["H", "2a", 0.2035, 0.1586, 0.0038], ["H", "2a", 0.1998, 0.5475, 0.1876], ["H", "2a", 0.2354, 0.1877, 0.4724], ["H", "2a", 0.3002, 0.3415, 0.7296], ["H", "2a", 0.2986, 0.4696, 0.0106], ["H", "2a", 0.2896, 0.926, 0.6728], ["H", "2a", 0.3508, 0.7231, 0.7304], ["H", "2a", 0.3505, 0.4409, 0.4773], ["H", "2a", 0.3793, 0.0431, 0.3976], ["H", "2a", 0.3787, 0.7641, 0.5869], ["H", "2a", 0.4036, 0.9601, 0.1227], ["H", "2a", 0.425, 0.6122, 0.395], ["H", "2a", 0.471, 0.5812, 0.1916], ["O", "2a", 0.4079, 0.0301, 0.1897], ["Cl", "2a", 0.3936, 0.8166, 0.9534]], "relaxed_in": "r²SCAN+rVV10", "starting_structure": "a measured one from the Crystallography Open Database"}, "values": {"mean_charges_e": {"C": 0.06, "H": 0.03, "O": -1.14, "Cl": -0.36}, "charges_of_unlike_sites_e": {"C1": 0.0, "C2": 0.07, "C3": 0.02, "C4": -0.03, "C5": 0.01, "C6": 0.53, "C7": 0.03, "C8": 0.02, "C9": -0.02, "C10": 0.1, "C11": 0.02, "C12": 0.08, "C13": -0.03, "H1": -0.02, "H2": 0.02, "H3": -0.01, "H4": -0.01, "H5": -0.01, "H6": 0.01, "H7": -0.01, "H8": -0.02, "H9": 0.0, "H10": 0.0, "H11": 0.02, "H12": 0.01, "H13": -0.01, "H14": 0.03, "H15": 0.07, "H16": -0.01, "H17": 0.04, "H18": 0.0, "H19": 0.01, "H20": 0.0, "H21": 0.57, "H22": 0.0, "H23": 0.03}, "mean_basin_volumes_Å3": {"C": 7.7, "H": 6.6, "O": 15.2, "Cl": 29.0}}, "ground_state": {"method": "r²SCAN+rVV10", "program": "our DFT code", "energy_above_hull_meV_per_atom": 74, "magnetic_order": "none"}, "notes_on_the_results": {"notes": ["The remaining notes are on the crystal's structure and ground state.", "Its volume ends 6% smaller than in the measured structure from which it began. The calculation leaves out thermal and zero-point expansion."]}, "run_times": {"this_property": ["Our DFT code, r²SCAN+rVV10 single point with Bader charges (76 atoms, 72 k-points): 36 s on 16 vCPUs (AMD EPYC)."]}}